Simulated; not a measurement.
{"formula": "BaZn2O3", "space_group": "Immm", "property": "point defect", "of": {"defect": "N on O's site", "site": ["O", "4j", 0.5, 0, 0.2146]}, "method": {"name": "HSE06 supercell at one k-point, with the atoms held where r²SCAN left them after a search in PBEsol, and corrected for its size", "program": "VASP 6.6.1, with our DFT code for the band gap and the permittivities, and pydefect 0.10.1 for the correction", "known_error": "Only two deep acceptors' levels were checked, which were 0.06 and 0.13 eV deeper than measured."}, "notes": ["VASP then ran HSE06 on six of the defect's structures and on the perfect cell, with the atoms held. Those are the states that were stable in r²SCAN or might become so, and the hybrid hasn't tested any other charge. The valence-band top is the perfect cell's highest level, moved by r²SCAN's step from its k-point to the true top, and the gap of 3.2 eV is HSE06's by our DFT code.", "Each charge's spin was chosen at a k-point that splits degenerate levels, and in PBEsol unless another came close there, so a higher one may be the true one. Only the nearest neighbours are listed, so longer bonds may be left out.", "The remaining notes are on the crystal's structure and ground state.", "The gap of an oxide of Zn, Cd, In or tetravalent Sn in r²SCAN is often half the real one."], "caution": "Some of these results are doubtful; see the notes after them.", "structure": {"cell": {"a": 3.531, "b": 4.31, "c": 10.47}, "sites": [["Ba", "2a", 0, 0, 0], ["Zn", "4i", 0, 0, 0.3111], ["O", "2c", 0.5, 0.5, 0], ["O", "4j", 0.5, 0, 0.2146]], "relaxed_in": "r²SCAN", "starting_structure": "a calculated one from the Alexandria database"}, "values": {"host_band_gap_eV": 3.15, "stable_charges": [3, 2, 0, -1], "transition_levels": [{"charges": "+3/+2", "above_valence_band_eV": 0.54, "below_conduction_band_eV": 2.61}, {"charges": "+2/0", "above_valence_band_eV": 0.82, "below_conduction_band_eV": 2.33}, {"charges": "0/-1", "above_valence_band_eV": 1.12, "below_conduction_band_eV": 2.03}]}, "ground_state": {"method": "r²SCAN", "program": "our DFT code", "energy_above_hull_meV_per_atom": 23, "magnetic_order": "none"}, "notes_on_the_results": {"notes": ["Charges from +3 to −1 were calculated, in a supercell of 54 atoms whose images lie 9.9 Å apart. There, at one mean-value k-point, away from Γ, VASP relaxed 20 defect structures with PBEsol, and then, with r²SCAN, the best at each charge that the defect held. A relaxation stops, often at its first step in the second functional, once it is predicted to gain under 4 meV more in the first or 8 meV in the second, and that gain is counted. One that runs out of steps may have up to 50 meV left. The size correction (after Kumagai and Oba) uses a static permittivity of 16 to 39 by axis. Of two sites it is on the one that is lowest at a charge of −1, by 0.66 eV in PBEsol. Its other charges were started only there, and on another site its levels may differ.", "As the Fermi level rises through the gap, the defect's charge goes from +3 to +2, then 0, then −1. (+3/+2) lies 0.54 eV above the valence-band top and 2.61 eV below the conduction-band bottom. (+2/0) lies 0.82 eV above the valence-band top and 2.33 eV below the conduction-band bottom. It takes more than one electron at once (negative U), and there the charge +1 lies 0.39 eV higher. (0/−1) lies 1.12 eV above the valence-band top and 2.03 eV below the conduction-band bottom.", "Counting from the valence-band top, the study from r²SCAN's energies, in the same gap, has (+3/+1) at 0.65 eV; (+1/0) at 0.82 eV; (0/−1) at 1.34 eV.", "At a charge of −1, it has 4 Zn at 1.97 to 2.07 Å and 2 Ba at 2.85 Å, where O had 4 Zn at 2.03 to 2.17 Å and 2 Ba at 2.86 Å. At a charge of 0, with one unpaired electron and 53% of the atoms' spin on one N, it has 4 Zn at 1.99 to 2.21 Å and 2 Ba at 2.90 Å, where O had 4 Zn at 2.03 to 2.17 Å and 2 Ba at 2.86 Å. At a charge of +2, with one unpaired electron and 65% of the atoms' spin on one N, it has 1 O at 1.38 Å, 2 Zn at 1.98 to 2.06 Å and 1 Ba at 2.86 Å, where O had 4 Zn at 2.03 to 2.17 Å and 2 Ba at 2.86 Å (of which 1 Ba is now 3.08 Å away and 2 Zn are now 2.56 to 2.66 Å away), and lies 0.3 Å off the site, and one O atom has moved 1.8 Å towards the defect's site. At a charge of +3, with two unpaired electrons and 58% of the atoms' spin on one N, it has 1 O at 1.30 Å, 2 Zn at 2.12 to 2.24 Å and 1 Ba at 2.91 Å, where O had 4 Zn at 2.03 to 2.17 Å and 2 Ba at 2.86 Å (of which 1 Ba is now 3.09 Å away and 2 Zn are now 2.50 to 2.66 Å away), and one O atom has moved 1.7 Å towards the defect's site.", "At a charge of +3, HSE06 leaves a force of 1.5 eV/Å, net of any in the perfect cell, on an atom, so that state might gain up to some tenths of an eV by relaxing.", "HSE06 often makes so wide a gap too narrow, by a few tenths of an eV or, in the widest, by over 2 eV, so levels may lie further from one edge or both than is given, and one just inside the true gap may be missed."]}, "run_times": {"this_property": ["Our DFT code, r²SCAN single point (6 atoms, 128 k-points): 3 s on 4 vCPUs (AMD EPYC 9R14).", "Our DFT code, HSE06 single point (6 atoms, 128 k-points): 16 s on 16 vCPUs (AMD EPYC).", "Our DFT code, r²SCAN single point with band energies (6 atoms, 243 k-points, bands at 4 k-points): 7 s on 4 vCPUs (Intel Xeon).", "Our DFT code, r²SCAN DFPT Γ-point phonons, permittivity and Born charges with their ground state (6 atoms, 200 k-points, further k-points of its own for the field's response): 15 s on 16 vCPUs (AMD EPYC).", "pydefect, finite-size charge corrections, 31 runs: 1 to 3 s each on 4 vCPUs (AMD EPYC), summing to 72 s.", "Its runs, timed or not, include those on the perfect crystal, and the semilocal search for the defect's structures."]}}